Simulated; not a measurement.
{"formula": "Rb2CeNpN4", "space_group": "P2/m", "property": "magnetic ordering temperature, exchange couplings and magnons", "method": {"name": "r²SCAN fit to collinear orders' energies, with a classical Monte Carlo", "program": "The DFT code and UppASD 6.0.2", "known_error": "Our tests had too few crystals with such spins to give its error."}, "notes": ["The couplings are from the energies of collinear orders, with the relaxed crystal held. 16 runs were made, in cells of up to 32 atoms. The k-meshes have 18 to 48 points.", "The Curie–Weiss temperature is much rougher than an ordering temperature, and can have the wrong sign where couplings compete.", "With the same couplings, quantum spins S would have mean-field and Curie–Weiss temperatures (S + 1)/S times as large as these classical ones.", "The remaining notes are on the crystal's structure and ground state.", "A partly filled 5f shell has several states in r²SCAN, and a calculation can end in one that is up to 0.1 eV per atom above the lowest, with another gap and another ranking of the magnetic orders.", "The ground state's moments on neptunium are the spins alone, without the orbital moments that spin–orbit coupling brings. The real moments on neptunium, and their order, may be quite different, or they may vanish.", "r²SCAN puts the filled 5f levels of neptunium too high and the empty ones too low, so the real gap may be much wider than r²SCAN's.", "With spin–orbit coupling a gap in r²SCAN is usually too narrow, so it needn't be nearer the real one than the gap without.", "r²SCAN can choose the wrong magnetic order, or give one to a crystal that really has none."], "caution": "Some of these results are doubtful; see the notes after them.", "values": {"neel_temperature_K": null}, "structure": {"cell": {"a": 6.093, "b": 3.61, "c": 6.943, "beta": 106.47}, "sites": [["Rb", "1a", 0, 0, 0], ["Rb", "1e", 0.5, 0.5, 0], ["Ce", "1f", 0, 0.5, 0.5], ["Np", "1g", 0.5, 0, 0.5], ["N", "2m", 0.2538, 0, 0.6521], ["N", "2n", 0.2936, 0.5, 0.3446]], "relaxed_in": "r²SCAN", "starting_structure": "a calculated one from the Alexandria database"}, "ground_state": {"method": "r²SCAN", "program": "dft", "energy_above_hull_meV_per_atom": 0, "magnetic_order": "antiferromagnetic"}, "notes_on_the_results": {"notes": ["Because of the f moments of Np, none of the figures below is given as a value.", "They are fitted to E = −Σ J e·e over pairs of unit vectors, so a positive J favours parallel spins. There are 5 couplings, out to 7.2 Å, which take in those of longer bonds. Of the couplings, 1 is too small to tell from none, and taken as none. The fit misses the energies by 0.07 meV per spin, where those energies span 5.7 meV per spin. So large a misfit could hide weak couplings that matter, so the results are rough. The spins are Np 1.0 μB, by the orders' net moments. Spin–orbit coupling is left out, and the functional describes the f moments of Np badly, so what follows may be far from the truth.", "The chief couplings in meV, each with the first atom's number of such neighbours and how their spins lie: Np–Np −2.33 (2 at 3.61 Å, opposed), +0.31 (2 at 6.09 Å, parallel), −0.24 (4 at 7.08 Å, opposed), +0.19 (2 at 7.22 Å, parallel).", "All of one atom's couplings add up to: Np +6.62 meV. In such a sum each counts as positive where it favours this order. In the model, parallel spins lie 5.6 meV per spin above this order, with the structure held.", "In the model this order is stable against every small turn, so no spiral, canting or other order lies lower.", "In a classical Monte Carlo (UppASD) it orders at 10 K, against 26 K in mean field. In one direction its order has next to no stiffness, since its layers or chains are hardly coupled or since couplings cancel, and a lone layer or chain of such spins never quite orders. So the Monte Carlo's figure is only an estimate: the temperature at which the order spreads across the finite sample that was simulated, or across one of its layers. Whether and where the real crystal orders would depend on its anisotropy and on quantum fluctuations, which are left out. The Curie–Weiss temperature is −18 K for these classical spins.", "Magnons, by UppASD's linear spin-wave theory without anisotropy: their band is 15 meV wide, and long waves travel at 6.9 km/s in the fastest direction. The long waves' speed in the slowest direction couldn't be settled."]}, "run_times": {"this_property": ["r²SCAN single point, 12 runs (16 atoms, spin-polarised): from 55 s (32 k-points) to 1.9 min (36 k-points) on 4 vCPUs (Intel Xeon), summing to 15 min.", "r²SCAN single point, 4 runs (32 atoms, spin-polarised): from 51 s (18 k-points) to 66 s (24 k-points) on 16 vCPUs (Intel Xeon), summing to 3.9 min.", "UppASD, classical Heisenberg Monte Carlo temperature scan with the model's ground state and spin waves (2 spins and 10 couplings per cell, supercells of some thousands of spins): 39 s on 16 vCPUs (AMD EPYC).", "Together these used 2.2 vCPU-hours."]}}